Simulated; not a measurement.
{"formula": "Rb2TeBr6", "space_group": "Fm-3m", "property": "electric field gradients and quadrupole couplings", "method": {"name": "r²SCAN+rVV10", "program": "dft", "known_error": "In our tests on 74 crystals, 83 quadrupole couplings of various elements lay typically 10% from the measured ones, and within 25% four times in five, though small ones can be far off."}, "notes": ["The gradients are for atoms at rest. Vzz is the tensor's principal value of largest size. A coupling is the size of eQVzz/h, for the isotope's tabulated quadrupole moment Q (Stone, IAEA, INDC(NDS)-0833, 2021).", "Spin–orbit coupling is left out, which can move the gradients at and beside Te. In our tests it moved some heavy elements' by next to nothing, and Bi's in Bi₂Se₃ by over half.", "The remaining notes are on the crystal's structure and ground state.", "The gap of a halide in r²SCAN+rVV10 is typically 25 to 35% too narrow, by our tests."], "values": {"sites": {"Rb": {"Vzz_1e21_V_per_m2": 0.0}, "Te": {"Vzz_1e21_V_per_m2": 0.0}, "Br": {"Vzz_1e21_V_per_m2": 35.9, "asymmetry": 0.0, "Vzz_axis": "along ⟨100⟩ (towards a neighbouring Te)", "isotope": "79Br", "quadrupole_coupling_size_MHz": 268, "highest_NQR_line_MHz": 134}}}, "structure": {"cell": {"a": 10.701}, "sites": [["Rb", "8c", 0.25, 0.25, 0.25], ["Te", "4a", 0, 0, 0], ["Br", "24e", 0.2528, 0, 0]], "relaxed_in": "r²SCAN+rVV10", "starting_structure": "a calculated one from the Materials Project"}, "ground_state": {"method": "r²SCAN+rVV10", "program": "dft", "energy_above_hull_meV_per_atom": 0, "magnetic_order": "none"}, "notes_on_the_results": {"notes": ["Among the atoms of Br, Vzz lies along 3 different directions.", "By Löwdin's projections, Br's p orbital along the axis of Vzz holds 1.57 electrons, and the two across it 1.94 each on average. These counts move charge from anions to cations, so they compare only between sites with like neighbours, and to about 0.03 electron. In our tests such counts followed large changes of a gradient, but not always those of about 10%."]}, "run_times": {"this_property": ["r²SCAN+rVV10 single point with electric field gradients (9 atoms, 5×5×5 k-mesh): 8 s on 4 vCPUs (AMD EPYC).", "r²SCAN+rVV10 single point (9 atoms, 5×5×5 k-mesh): 13 s on 4 vCPUs (AMD EPYC).", "Together these used 84 vCPU-seconds."]}}